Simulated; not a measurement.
{"formula": "Co2TiSn", "space_group": "Fm-3m", "property": "surface energy and work function", "of": {"face": "(1 1 1)", "terminations": ["Ti, with Co at 0.87 Å beneath it as cut", "Co, with Sn at 0.87 Å beneath it as cut"]}, "method": {"name": "r²SCAN on a slab", "program": "dft", "known_error": "In our r²SCAN tests on four faces of Fe and Ni, work functions were 0.25 to 1.0 eV too low, and Fe's mean surface energy matched measurement; other magnets' are untested."}, "notes": ["Those differ slightly, which adds to the error of any difference between the runs, and can by itself fail a check.", "The surface stress is rough: in our test on one face of a metal, it went from 0.8 to 1.9 N/m with the mesh and the thickness.", "The moments are sizes, for each element's outermost atoms, however deep those lie. Each is within a sphere whose radius is about 0.4 of its atom's shortest bond, so a change in that bond at the face changes the value by that alone.", "The cut breaks 25.2 Co–Ti (2.62 Å), 18.9 Co–Co (3.03 Å), 18.9 Ti–Sn (3.03 Å) and 12.6 Co–Sn (2.62 Å) bonds per nm², for the two new faces together.", "The slab's two sides differ, so its energy and stress are their means, and any pair of numbers is in the order of the terminations.", "The slab is bare and stoichiometric. A learned potential (PET-OMat) chose its cut and starting positions, from which r²SCAN relaxed it, with its middle held. A reconstruction may have been missed, and no other thickness was tried.", "The values leave out spin–orbit coupling.", "The remaining notes are on the crystal's structure and ground state.", "r²SCAN can give a metal moments that are too large, or that the real one lacks, and can choose the wrong order."], "caution": "Some of these results are doubtful; see the notes after them.", "values": {"mean_surface_energy_J_per_m2": 2.39, "work_function_eV": [3.12, 3.58], "mean_tensile_surface_stress_averaged_over_directions_N_per_m": 0.4, "outer_atoms_move_out_from_slab_middle_A": [{"Ti": -0.2}, {"Co": -0.25}], "moment_within_spheres_of_topmost_atoms_μB": [{"Co": 0.87}, {"Co": 1.6}], "their_moment_within_spheres_in_the_crystal_μB": [{"Co": 1.25}, {"Co": 1.25}]}, "structure": {"cell": {"a": 6.056}, "sites": [["Co", "8c", 0.25, 0.25, 0.25], ["Ti", "4a", 0, 0, 0], ["Sn", "4b", 0.5, 0.5, 0.5]], "relaxed_in": "r²SCAN", "starting_structure": "a measured one from the Crystallography Open Database", "slab": {"atoms": 12, "thickness_A": 10.5, "surface_cell": {"a": 4.28, "b": 4.28, "gamma": 120.0}}}, "ground_state": {"method": "r²SCAN", "program": "dft", "energy_above_hull_meV_per_atom": 0, "magnetic_order": "ferromagnetic"}, "notes_on_the_results": {"notes": ["The slab was started in the crystal's magnetic order, and no other was tried, but the spins of some Co atoms near a face turned over.", "Another cut of this face gives 2.56 J/m²."]}, "run_times": {"this_property": ["The learned potential PET-OMat, first guess at the structure, which DFT may not use (4 atoms): 9 s on 4 vCPUs (Intel Xeon).", "The learned potential PET-OMat, screening and relaxations of candidate slabs, 3 runs (at most 96 atoms): from 19 s (1 face) to 97 s (8 faces) on 16 vCPUs, summing to 2.6 min.", "r²SCAN relaxation in a fixed cell, 4 runs (spin-polarised, cell with vacuum): from 28 s (16 atoms, 81 k-points, 4 steps) to 1.8 min (32 atoms, 36 k-points, 5 steps) on 16 vCPUs (AMD EPYC), summing to 5.1 min.", "r²SCAN single point, 7 runs (spin-polarised): from 28 s (12 atoms, 169 k-points, cell with vacuum) to 1.8 min (32 atoms, 81 k-points, cell with vacuum) on 16 vCPUs (AMD EPYC), summing to 6.8 min.", "r²SCAN single point, 3 runs (4 atoms, spin-polarised): from 55 s (3,211 k-points) to 1.9 min (3,627 k-points) on 4 vCPUs (AMD EPYC), summing to 3.8 min.", "r²SCAN relaxation in a fixed cell (12 atoms, 81 k-points, spin-polarised, cell with vacuum, 9 steps): 3.8 min on 16 vCPUs (AMD EPYC).", "Together these used 5.2 vCPU-hours.", "These runs were for 5 cuts of its faces together."]}}